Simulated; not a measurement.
{"material": "amorphous Sn₀.₈Lu₀.₂O₁.₉ on 4H-SiC", "family": "amorphous insulators on GaN and silicon carbide", "design": {"channel": "4H-SiC", "host": "Sn", "guest": "Lu", "share": 0.2, "nitrogen": 0}, "what": "one periodic stack of amorphous Sn₀.₈Lu₀.₂O₁.₉ and 4H-SiC(0001), with two interfaces", "formula": "Lu6Sn24C120H24O69Si120", "method": "Quenched from the melt with the learned potential PET-MAD, and partly relaxed in r²SCAN with the channel's inner planes held. The barriers use this stack's line-up, HSE06 edges for the channel, and dielectric-dependent PBE0 edges for the vibrating glass. The channel is two mirrored halves, whose backs are capped with hydrogen and face each other across a gap.", "check_against_measurements": {"summary": "Barriers for holes were compared with 18 photoemission values from three groups, mostly of simple oxides on GaN. A change of insulator within one group's values was 0.63 eV off, against 1.03 eV for predicting no change, but among the metal oxides alone it was hardly better than predicting no change. Barriers for electrons failed the same check (1.6 eV off, no better than no change), and oxynitrides, the interface's own dipole and the other properties are unchecked.", "properties": {"barrier for holes": {"bar": "missed, with an error in a change of 0.63 eV, where 0.5 was allowed and predicting no change gives 1.03", "least_change_taken_as_resolved": "0.65 eV"}}, "failed": {"barrier for electrons": "an error in a change of 1.63 eV, against a bar of 0.50 and 1.60 for predicting no change"}}, "known_limit": "Against 12 measured cases on GaN and SiC, ten of this method's conduction edges were within about 0.8 eV, as often high as low. MgO's was about 3 eV too low, and that of an oxide of Al and Ti 1.5 eV too high. So a change in the barrier for electrons between insulators was no better than predicting none.", "caveats": ["By our own rule, a cell is partly crystallised if its cations' strongest Bragg peak is over half a perfect crystal's. Glassy ones have 0.15 to 0.4 of it, and some lie between.", "The hybrid's gaps of these glasses can miss those of real films by about 2 eV either way. Silica's is 9.9 eV against a measured 8.9 (Afanas'ev and Stesmans, 2000), and MgO's barriers on GaN are 2.3 eV for holes and 0.1 for electrons, against a measured 1.2 and 2.8 (Supardan and colleagues, 2019)."], "quench_ps": 13.8, "partly_crystallised": false, "strongest_bragg_peak_of_the_cations": 0.395, "barriers_ev": {"electrons": -1.7, "holes": 1.893}, "r2scan_gap_at_one_k_point_ev": 1.596, "largest_force_left_ev_angstrom": 0.064, "structure_from_learned_potential": {"lattice_angstrom": [[9.228, 5.328, 0.0], [-9.228, 5.328, 0.0], [0.0, 0.0, 42.842]], "sites_fractional": [["Si", 0.9939, 0.5067, 0.6423], ["Si", 0.1664, 0.8396, 0.6392], ["Si", 0.003, 0.0054, 0.64], ["Si", 0.1647, 0.3388, 0.6399], ["Si", 0.3296, 0.6739, 0.6405], ["Si", 0.334, 0.1728, 0.638], ["Si", 0.4969, 0.505, 0.638], ["Si", 0.6663, 0.8354, 0.642], ["Si", 0.4966, 0.0063, 0.6383], ["Si", 0.6659, 0.3373, 0.6384], ["Si", 0.8335, 0.6724, 0.6384], ["Si", 0.829, 0.1691, 0.6414], ["C", 0.1635, 0.6703, 0.6256], ["C", 0.3312, 0.005, 0.6237], ["C", 0.1671, 0.1729, 0.6247], ["C", 0.3308, 0.5068, 0.6251], ["C", 0.4994, 0.8376, 0.6262], ["C", 0.4998, 0.3388, 0.6242], ["C", 0.6649, 0.6707, 0.6249], ["C", 0.8328, 0.003, 0.6267], ["C", 0.6657, 0.1701, 0.6245], ["C", 0.8312, 0.5039, 0.6245], ["C", 0.0007, 0.8385, 0.6243], ["C", 0.9962, 0.3378, 0.6269], ["Si", 0.1658, 0.6668, 0.5814], ["Si", 0.3326, 0.0006, 0.5804], ["Si", 0.1664, 0.1675, 0.5809], ["Si", 0.3326, 0.5014, 0.581], ["Si", 0.5, 0.8337, 0.5816], ["Si", 0.5001, 0.3342, 0.5804], ["Si", 0.6664, 0.6677, 0.581], ["Si", 0.833, 0.0004, 0.5819], ["Si", 0.6669, 0.1672, 0.5808], ["Si", 0.8334, 0.5005, 0.5809], ["Si", 0.0003, 0.8343, 0.5808], ["Si", 0.999, 0.3342, 0.582], ["C", 0.1667, 0.5, 0.5663], ["C", 0.3333, 0.8333, 0.5663], ["C", 0.1667, 1.0, 0.5663], ["C", 0.3333, 0.3333, 0.5663], ["C", 0.5, 0.6667, 0.5663], ["C", 0.5, 0.1667, 0.5663], ["C", 0.6667, 0.5, 0.5663], ["C", 0.8333, 0.8333, 0.5663], ["C", 0.6667, 1.0, 0.5663], ["C", 0.8333, 0.3333, 0.5663], ["C", 0.0, 0.6667, 0.5663], ["C", 0.0, 0.1667, 0.5663], ["Si", 0.1667, 0.5, 0.5221], ["Si", 0.3333, 0.8333, 0.5221], ["Si", 0.1667, 1.0, 0.5221], ["Si", 0.3333, 0.3333, 0.5221], ["Si", 0.5, 0.6667, 0.5221], ["Si", 0.5, 0.1667, 0.5221], ["Si", 0.6667, 0.5, 0.5221], ["Si", 0.8333, 0.8333, 0.5221], ["Si", 0.6667, 1.0, 0.5221], ["Si", 0.8333, 0.3333, 0.5221], ["Si", 0.0, 0.6667, 0.5221], ["Si", 0.0, 0.1667, 0.5221], ["C", 0.1667, 0.6667, 0.5074], ["C", 0.3333, 0.0, 0.5074], ["C", 0.1667, 0.1667, 0.5074], ["C", 0.3333, 0.5, 0.5074], ["C", 0.5, 0.8333, 0.5074], ["C", 0.5, 0.3333, 0.5074], ["C", 0.6667, 0.6667, 0.5074], ["C", 0.8333, 0.0, 0.5074], ["C", 0.6667, 0.1667, 0.5074], ["C", 0.8333, 0.5, 0.5074], ["C", 0.0, 0.8333, 0.5074], ["C", 0.0, 0.3333, 0.5074], ["Si", 0.1667, 0.6667, 0.4633], ["Si", 0.3333, 0.0, 0.4633], ["Si", 0.1667, 0.1667, 0.4633], ["Si", 0.3333, 0.5, 0.4633], ["Si", 0.5, 0.8333, 0.4633], ["Si", 0.5, 0.3333, 0.4633], ["Si", 0.6667, 0.6667, 0.4633], ["Si", 0.8333, 0.0, 0.4633], ["Si", 0.6667, 0.1667, 0.4633], ["Si", 0.8333, 0.5, 0.4633], ["Si", 0.0, 0.8333, 0.4633], ["Si", 0.0, 0.3333, 0.4633], ["C", 1.0, 0.5, 0.4488], ["C", 0.1667, 0.8333, 0.4488], ["C", 0.0, 0.0, 0.4488], ["C", 0.1667, 0.3333, 0.4488], ["C", 0.3333, 0.6667, 0.4488], ["C", 0.3333, 0.1667, 0.4488], ["C", 0.5, 0.5, 0.4488], ["C", 0.6667, 0.8333, 0.4488], ["C", 0.5, 1.0, 0.4488], ["C", 0.6667, 0.3333, 0.4488], ["C", 0.8333, 0.6667, 0.4488], ["C", 0.8333, 0.1667, 0.4488], ["Si", 1.0, 0.5, 0.4046], ["Si", 0.1667, 0.8333, 0.4046], ["Si", 0.0, 0.0, 0.4046], ["Si", 0.1667, 0.3333, 0.4046], ["Si", 0.3333, 0.6667, 0.4046], ["Si", 0.3333, 0.1667, 0.4046], ["Si", 0.5, 0.5, 0.4046], ["Si", 0.6667, 0.8333, 0.4046], ["Si", 0.5, 1.0, 0.4046], ["Si", 0.6667, 0.3333, 0.4046], ["Si", 0.8333, 0.6667, 0.4046], ["Si", 0.8333, 0.1667, 0.4046], ["C", 0.1667, 0.6667, 0.3899], ["C", 0.3333, 0.0, 0.3899], ["C", 0.1667, 0.1667, 0.3899], ["C", 0.3333, 0.5, 0.3899], ["C", 0.5, 0.8333, 0.3899], ["C", 0.5, 0.3333, 0.3899], ["C", 0.6667, 0.6667, 0.3899], ["C", 0.8333, 0.0, 0.3899], ["C", 0.6667, 0.1667, 0.3899], ["C", 0.8333, 0.5, 0.3899], ["C", 0.0, 0.8333, 0.3899], ["C", 0.0, 0.3333, 0.3899], ["H", 0.1667, 0.6667, 0.3649], ["H", 0.3333, 0.0, 0.3649], ["H", 0.1667, 0.1667, 0.3649], ["H", 0.3333, 0.5, 0.3649], ["H", 0.5, 0.8333, 0.3649], ["H", 0.5, 0.3333, 0.3649], ["H", 0.6667, 0.6667, 0.3649], ["H", 0.8333, 0.0, 0.3649], ["H", 0.6667, 0.1667, 0.3649], ["H", 0.8333, 0.5, 0.3649], ["H", 0.0, 0.8333, 0.3649], ["H", 0.0, 0.3333, 0.3649], ["Si", 0.0025, 0.4996, 0.0009], ["Si", 0.1681, 0.8339, 0.9989], ["Si", 0.0043, 0.0021, 0.001], ["Si", 0.175, 0.3336, 0.9995], ["Si", 0.3458, 0.6684, 0.9968], ["Si", 0.3331, 0.1619, 0.001], ["Si", 0.5044, 0.4991, 0.0008], ["Si", 0.6711, 0.8351, 0.9977], ["Si", 0.501, 0.9985, 0.9997], ["Si", 0.6706, 0.3311, 0.0031], ["Si", 0.8363, 0.663, 0.9999], ["Si", 0.8359, 0.1693, 0.9999], ["C", 0.1741, 0.6681, 0.0125], ["C", 0.3342, 0.9977, 0.015], ["C", 0.1692, 0.1664, 0.0156], ["C", 0.3385, 0.5012, 0.0144], ["C", 0.5057, 0.8337, 0.0138], ["C", 0.5011, 0.3313, 0.0151], ["C", 0.6701, 0.6682, 0.0137], ["C", 0.8356, 0.001, 0.0135], ["C", 0.6692, 0.1642, 0.0157], ["C", 0.8363, 0.4998, 0.0164], ["C", 0.0011, 0.8329, 0.0143], ["C", 0.0052, 0.3329, 0.0141], ["Si", 0.169, 0.6675, 0.0577], ["Si", 0.3332, 0.9993, 0.0587], ["Si", 0.167, 0.1667, 0.0591], ["Si", 0.3341, 0.5007, 0.0584], ["Si", 0.5009, 0.833, 0.058], ["Si", 0.4997, 0.333, 0.0591], ["Si", 0.667, 0.6674, 0.0583], ["Si", 0.8331, 0.9999, 0.0583], ["Si", 0.6671, 0.1659, 0.0591], ["Si", 0.834, 0.5004, 0.0594], ["Si", 0.0003, 0.8332, 0.0585], ["Si", 0.0009, 0.3331, 0.0585], ["C", 0.1667, 0.5, 0.0733], ["C", 0.3333, 0.8333, 0.0733], ["C", 0.1667, 1.0, 0.0733], ["C", 0.3333, 0.3333, 0.0733], ["C", 0.5, 0.6667, 0.0733], ["C", 0.5, 0.1667, 0.0733], ["C", 0.6667, 0.5, 0.0733], ["C", 0.8333, 0.8333, 0.0733], ["C", 0.6667, 1.0, 0.0733], ["C", 0.8333, 0.3333, 0.0733], ["C", 0.0, 0.6667, 0.0733], ["C", 0.0, 0.1667, 0.0733], ["Si", 0.1667, 0.5, 0.1175], ["Si", 0.3333, 0.8333, 0.1175], ["Si", 0.1667, 1.0, 0.1175], ["Si", 0.3333, 0.3333, 0.1175], ["Si", 0.5, 0.6667, 0.1175], ["Si", 0.5, 0.1667, 0.1175], ["Si", 0.6667, 0.5, 0.1175], ["Si", 0.8333, 0.8333, 0.1175], ["Si", 0.6667, 1.0, 0.1175], ["Si", 0.8333, 0.3333, 0.1175], ["Si", 0.0, 0.6667, 0.1175], ["Si", 0.0, 0.1667, 0.1175], ["C", 0.1667, 0.6667, 0.1323], ["C", 0.3333, 0.0, 0.1323], ["C", 0.1667, 0.1667, 0.1323], ["C", 0.3333, 0.5, 0.1323], ["C", 0.5, 0.8333, 0.1323], ["C", 0.5, 0.3333, 0.1323], ["C", 0.6667, 0.6667, 0.1323], ["C", 0.8333, 0.0, 0.1323], ["C", 0.6667, 0.1667, 0.1323], ["C", 0.8333, 0.5, 0.1323], ["C", 0.0, 0.8333, 0.1323], ["C", 0.0, 0.3333, 0.1323], ["Si", 0.1667, 0.6667, 0.1763], ["Si", 0.3333, 0.0, 0.1763], ["Si", 0.1667, 0.1667, 0.1763], ["Si", 0.3333, 0.5, 0.1763], ["Si", 0.5, 0.8333, 0.1763], ["Si", 0.5, 0.3333, 0.1763], ["Si", 0.6667, 0.6667, 0.1763], ["Si", 0.8333, 0.0, 0.1763], ["Si", 0.6667, 0.1667, 0.1763], ["Si", 0.8333, 0.5, 0.1763], ["Si", 0.0, 0.8333, 0.1763], ["Si", 0.0, 0.3333, 0.1763], ["C", 1.0, 0.5, 0.1909], ["C", 0.1667, 0.8333, 0.1909], ["C", 0.0, 0.0, 0.1909], ["C", 0.1667, 0.3333, 0.1909], ["C", 0.3333, 0.6667, 0.1909], ["C", 0.3333, 0.1667, 0.1909], ["C", 0.5, 0.5, 0.1909], ["C", 0.6667, 0.8333, 0.1909], ["C", 0.5, 1.0, 0.1909], ["C", 0.6667, 0.3333, 0.1909], ["C", 0.8333, 0.6667, 0.1909], ["C", 0.8333, 0.1667, 0.1909], ["Si", 1.0, 0.5, 0.2351], ["Si", 0.1667, 0.8333, 0.2351], ["Si", 0.0, 0.0, 0.2351], ["Si", 0.1667, 0.3333, 0.2351], ["Si", 0.3333, 0.6667, 0.2351], ["Si", 0.3333, 0.1667, 0.2351], ["Si", 0.5, 0.5, 0.2351], ["Si", 0.6667, 0.8333, 0.2351], ["Si", 0.5, 1.0, 0.2351], ["Si", 0.6667, 0.3333, 0.2351], ["Si", 0.8333, 0.6667, 0.2351], ["Si", 0.8333, 0.1667, 0.2351], ["C", 0.1667, 0.6667, 0.2498], ["C", 0.3333, 0.0, 0.2498], ["C", 0.1667, 0.1667, 0.2498], ["C", 0.3333, 0.5, 0.2498], ["C", 0.5, 0.8333, 0.2498], ["C", 0.5, 0.3333, 0.2498], ["C", 0.6667, 0.6667, 0.2498], ["C", 0.8333, 0.0, 0.2498], ["C", 0.6667, 0.1667, 0.2498], ["C", 0.8333, 0.5, 0.2498], ["C", 0.0, 0.8333, 0.2498], ["C", 0.0, 0.3333, 0.2498], ["H", 0.1667, 0.6667, 0.2748], ["H", 0.3333, 0.0, 0.2748], ["H", 0.1667, 0.1667, 0.2748], ["H", 0.3333, 0.5, 0.2748], ["H", 0.5, 0.8333, 0.2748], ["H", 0.5, 0.3333, 0.2748], ["H", 0.6667, 0.6667, 0.2748], ["H", 0.8333, 0.0, 0.2748], ["H", 0.6667, 0.1667, 0.2748], ["H", 0.8333, 0.5, 0.2748], ["H", 0.0, 0.8333, 0.2748], ["H", 0.0, 0.3333, 0.2748], ["O", 0.3213, 0.6773, 0.6798], ["O", 0.8588, 0.9231, 0.8455], ["O", 0.2318, 0.1368, 0.9038], ["Sn", 0.7749, 0.7399, 0.871], ["Sn", 0.9069, 0.9585, 0.7638], ["Sn", 0.3032, 0.5049, 0.706], ["O", 0.1958, 0.8777, 0.8952], ["O", 0.1111, 0.4384, 0.7978], ["O", 0.6749, 0.6244, 0.9108], ["O", 0.6811, 0.541, 0.7221], ["O", 0.6959, 0.8719, 0.7588], ["O", 0.5513, 0.8793, 0.82], ["O", 0.7217, 0.0495, 0.906], ["O", 0.1662, 0.4738, 0.7408], ["O", 0.8661, 0.473, 0.7476], ["O", 0.3178, 0.1512, 0.9629], ["Sn", 0.5143, 0.3613, 0.7051], ["Sn", 0.6339, 0.9711, 0.8624], ["O", 0.986, 0.496, 0.9637], ["O", 0.3762, 0.6692, 0.9592], ["O", 0.2682, 0.2327, 0.8038], ["Sn", 0.1139, 0.9439, 0.9297], ["O", 0.8342, 0.6497, 0.9621], ["Sn", 0.6544, 0.1378, 0.7073], ["O", 0.5972, 0.7812, 0.8839], ["Lu", 0.217, 0.4572, 0.8718], ["Sn", 0.6692, 0.7273, 0.7187], ["O", 0.3695, 0.5121, 0.8316], ["Sn", 0.9055, 0.6162, 0.7111], ["O", 0.4673, 0.6277, 0.7336], ["Sn", 0.0628, 0.5607, 0.7676], ["O", 0.3458, 0.1867, 0.6768], ["O", 0.0824, 0.2452, 0.8494], ["O", 0.0473, 0.1253, 0.7382], ["Sn", 0.349, 0.0853, 0.8726], ["Sn", 0.1773, 0.103, 0.7082], ["O", 0.6737, 0.3238, 0.9654], ["O", 0.1739, 0.8532, 0.6772], ["Sn", 0.668, 0.3025, 0.7733], ["O", 0.1115, 0.7075, 0.7313], ["O", 0.1314, 0.7079, 0.8016], ["Lu", 0.6055, 0.1465, 0.928], ["O", 0.8135, 0.1656, 0.6796], ["O", 0.8791, 0.8028, 0.7322], ["Sn", 0.7006, 0.481, 0.9353], ["Lu", 0.2551, 0.9468, 0.787], ["O", 0.0193, 0.0136, 0.6776], ["O", 0.6637, 0.5534, 0.8449], ["Sn", 0.1037, 0.6749, 0.8757], ["O", 0.6835, 0.8421, 0.9581], ["O", 0.5146, 0.9393, 0.7262], ["O", 0.4821, 0.4999, 0.6767], ["O", 0.4834, 0.0171, 0.676], ["Sn", 0.941, 0.29, 0.8249], ["O", 0.2561, 0.0002, 0.7345], ["O", 0.9588, 0.1367, 0.7951], ["O", 0.8353, 0.6857, 0.6758], ["O", 0.5177, 0.3045, 0.9168], ["O", 0.5001, 0.2688, 0.8513], ["O", 0.1389, 0.5591, 0.9084], ["O", 0.1713, 0.3425, 0.6779], ["O", 0.513, 0.4943, 0.9615], ["Sn", 0.3407, 0.3134, 0.9341], ["Sn", 0.4681, 0.4003, 0.8225], ["O", 0.5722, 0.4157, 0.7837], ["O", 0.1578, 0.8379, 0.9611], ["O", 0.9065, 0.6469, 0.8725], ["Lu", 0.3348, 0.6812, 0.8121], ["O", 0.0195, 0.2385, 0.9114], ["O", 0.9943, 0.4511, 0.8578], ["O", 0.4966, 0.034, 0.8839], ["Lu", 0.7583, 0.411, 0.8557], ["Sn", 0.5727, 0.9647, 0.7739], ["O", 0.1922, 0.3349, 0.9617], ["O", 0.9256, 0.9029, 0.9075], ["O", 0.3701, 0.4825, 0.9074], ["O", 0.2103, 0.9955, 0.8379], ["O", 0.0081, 0.0125, 0.9619], ["Sn", 0.308, 0.859, 0.7109], ["O", 0.0403, 0.9351, 0.7912], ["O", 0.4987, 0.0008, 0.9625], ["O", 0.28, 0.6904, 0.8576], ["Sn", 0.5234, 0.6752, 0.9282], ["O", 0.3214, 0.3184, 0.7266], ["O", 0.8211, 0.3818, 0.8072], ["Sn", 0.0672, 0.0684, 0.8287], ["O", 0.6627, 0.8282, 0.6799], ["O", 0.5585, 0.2342, 0.7309], ["Lu", 0.1743, 0.3048, 0.7691], ["O", 0.5032, 0.102, 0.7899], ["O", 0.3592, 0.8172, 0.7722], ["Sn", 0.9776, 0.3842, 0.9277], ["O", 0.7373, 0.1607, 0.7536], ["O", 0.656, 0.3287, 0.6767], ["O", 0.9795, 0.519, 0.6797], ["O", 0.7947, 0.3799, 0.9094], ["Sn", 0.8728, 0.0387, 0.9299], ["O", 0.7516, 0.1728, 0.8465], ["O", 0.8346, 0.1732, 0.9607]]}, "structure_after_r2scan": {"lattice_angstrom": [[9.228, 5.328, 0.0], [-9.228, 5.328, 0.0], [0.0, 0.0, 42.842]], "sites_fractional": [["Si", 0.9925, 0.503, 0.6419], ["Si", 0.1641, 0.8364, 0.6387], ["Si", 0.001, 0.0024, 0.6399], ["Si", 0.1631, 0.3352, 0.6398], ["Si", 0.3283, 0.6705, 0.6402], ["Si", 0.3327, 0.1692, 0.6375], ["Si", 0.4959, 0.5015, 0.638], ["Si", 0.6653, 0.8328, 0.6417], ["Si", 0.495, 0.0028, 0.638], ["Si", 0.6647, 0.3345, 0.6383], ["Si", 0.8312, 0.6684, 0.6385], ["Si", 0.8272, 0.1659, 0.6414], ["C", 0.1624, 0.6676, 0.6256], ["C", 0.3298, 0.0018, 0.6236], ["C", 0.1657, 0.1698, 0.6247], ["C", 0.3298, 0.5039, 0.6253], ["C", 0.4982, 0.8348, 0.6262], ["C", 0.4985, 0.3359, 0.6242], ["C", 0.6635, 0.6678, 0.625], ["C", 0.8316, 0.0008, 0.6266], ["C", 0.6643, 0.1674, 0.6246], ["C", 0.83, 0.5012, 0.6245], ["C", 0.998, 0.8351, 0.6245], ["C", 0.995, 0.3347, 0.6269], ["Si", 0.1656, 0.6663, 0.5813], ["Si", 0.3324, 0.0001, 0.5802], ["Si", 0.1662, 0.167, 0.5808], ["Si", 0.3325, 0.501, 0.581], ["Si", 0.4999, 0.8332, 0.5814], ["Si", 0.5, 0.3339, 0.5804], ["Si", 0.6662, 0.6671, 0.5809], ["Si", 0.8329, 1.0, 0.5818], ["Si", 0.6667, 0.1668, 0.5808], ["Si", 0.8331, 0.5001, 0.5808], ["Si", 0.9998, 0.8336, 0.5808], ["Si", 0.9986, 0.3334, 0.5819], ["C", 0.1667, 0.5, 0.5663], ["C", 0.3333, 0.8333, 0.5663], ["C", 0.1667, 1.0, 0.5663], ["C", 0.3333, 0.3333, 0.5663], ["C", 0.5, 0.6667, 0.5663], ["C", 0.5, 0.1667, 0.5663], ["C", 0.6667, 0.5, 0.5663], ["C", 0.8333, 0.8333, 0.5663], ["C", 0.6667, 1.0, 0.5663], ["C", 0.8333, 0.3333, 0.5663], ["C", 0.0, 0.6667, 0.5663], ["C", 0.0, 0.1667, 0.5663], ["Si", 0.1667, 0.5, 0.5221], ["Si", 0.3333, 0.8333, 0.5221], ["Si", 0.1667, 1.0, 0.5221], ["Si", 0.3333, 0.3333, 0.5221], ["Si", 0.5, 0.6667, 0.5221], ["Si", 0.5, 0.1667, 0.5221], ["Si", 0.6667, 0.5, 0.5221], ["Si", 0.8333, 0.8333, 0.5221], ["Si", 0.6667, 1.0, 0.5221], ["Si", 0.8333, 0.3333, 0.5221], ["Si", 0.0, 0.6667, 0.5221], ["Si", 0.0, 0.1667, 0.5221], ["C", 0.1667, 0.6667, 0.5074], ["C", 0.3333, 0.0, 0.5074], ["C", 0.1667, 0.1667, 0.5074], ["C", 0.3333, 0.5, 0.5074], ["C", 0.5, 0.8333, 0.5074], ["C", 0.5, 0.3333, 0.5074], ["C", 0.6667, 0.6667, 0.5074], ["C", 0.8333, 0.0, 0.5074], ["C", 0.6667, 0.1667, 0.5074], ["C", 0.8333, 0.5, 0.5074], ["C", 0.0, 0.8333, 0.5074], ["C", 0.0, 0.3333, 0.5074], ["Si", 0.1667, 0.6667, 0.4633], ["Si", 0.3333, 0.0, 0.4633], ["Si", 0.1667, 0.1667, 0.4633], ["Si", 0.3333, 0.5, 0.4633], ["Si", 0.5, 0.8333, 0.4633], ["Si", 0.5, 0.3333, 0.4633], ["Si", 0.6667, 0.6667, 0.4633], ["Si", 0.8333, 0.0, 0.4633], ["Si", 0.6667, 0.1667, 0.4633], ["Si", 0.8333, 0.5, 0.4633], ["Si", 0.0, 0.8333, 0.4633], ["Si", 0.0, 0.3333, 0.4633], ["C", 1.0, 0.5, 0.4488], ["C", 0.1667, 0.8333, 0.4488], ["C", 0.0, 0.0, 0.4488], ["C", 0.1667, 0.3333, 0.4488], ["C", 0.3333, 0.6667, 0.4488], ["C", 0.3333, 0.1667, 0.4488], ["C", 0.5, 0.5, 0.4488], ["C", 0.6667, 0.8333, 0.4488], ["C", 0.5, 1.0, 0.4488], ["C", 0.6667, 0.3333, 0.4488], ["C", 0.8333, 0.6667, 0.4488], ["C", 0.8333, 0.1667, 0.4488], ["Si", 1.0, 0.5, 0.4046], ["Si", 0.1667, 0.8333, 0.4046], ["Si", 0.0, 0.0, 0.4046], ["Si", 0.1667, 0.3333, 0.4046], ["Si", 0.3333, 0.6667, 0.4046], ["Si", 0.3333, 0.1667, 0.4046], ["Si", 0.5, 0.5, 0.4046], ["Si", 0.6667, 0.8333, 0.4046], ["Si", 0.5, 1.0, 0.4046], ["Si", 0.6667, 0.3333, 0.4046], ["Si", 0.8333, 0.6667, 0.4046], ["Si", 0.8333, 0.1667, 0.4046], ["C", 0.1667, 0.6667, 0.3899], ["C", 0.3333, 0.0, 0.3899], ["C", 0.1667, 0.1667, 0.3899], ["C", 0.3333, 0.5, 0.3899], ["C", 0.5, 0.8333, 0.3899], ["C", 0.5, 0.3333, 0.3899], ["C", 0.6667, 0.6667, 0.3899], ["C", 0.8333, 0.0, 0.3899], ["C", 0.6667, 0.1667, 0.3899], ["C", 0.8333, 0.5, 0.3899], ["C", 0.0, 0.8333, 0.3899], ["C", 0.0, 0.3333, 0.3899], ["H", 0.1667, 0.6667, 0.3649], ["H", 0.3333, 0.0, 0.3649], ["H", 0.1667, 0.1667, 0.3649], ["H", 0.3333, 0.5, 0.3649], ["H", 0.5, 0.8333, 0.3649], ["H", 0.5, 0.3333, 0.3649], ["H", 0.6667, 0.6667, 0.3649], ["H", 0.8333, 0.0, 0.3649], ["H", 0.6667, 0.1667, 0.3649], ["H", 0.8333, 0.5, 0.3649], ["H", 0.0, 0.8333, 0.3649], ["H", 0.0, 0.3333, 0.3649], ["Si", 0.0015, 0.498, 0.001], ["Si", 0.1679, 0.8321, 0.999], ["Si", 0.0038, 0.9997, 0.0009], ["Si", 0.1732, 0.3313, 0.9994], ["Si", 0.3442, 0.6661, 0.9968], ["Si", 0.3333, 0.1607, 0.0016], ["Si", 0.5029, 0.4965, 0.0009], ["Si", 0.67, 0.8321, 0.998], ["Si", 0.5003, 0.9961, 0.0002], ["Si", 0.6692, 0.3285, 0.0034], ["Si", 0.8356, 0.6609, 0.9997], ["Si", 0.835, 0.1668, 0.0004], ["C", 0.1731, 0.6662, 0.0125], ["C", 0.3338, 0.9957, 0.0152], ["C", 0.1682, 0.1646, 0.0155], ["C", 0.3371, 0.4988, 0.0142], ["C", 0.5046, 0.8312, 0.0139], ["C", 0.5009, 0.3301, 0.0153], ["C", 0.6694, 0.6657, 0.0136], ["C", 0.8352, 0.9987, 0.0134], ["C", 0.6684, 0.1621, 0.0158], ["C", 0.8355, 0.4979, 0.0162], ["C", 0.0006, 0.831, 0.0141], ["C", 0.0042, 0.3313, 0.0142], ["Si", 0.1689, 0.6671, 0.0577], ["Si", 0.3331, 0.9988, 0.0588], ["Si", 0.1667, 0.1663, 0.0591], ["Si", 0.3338, 0.5002, 0.0584], ["Si", 0.5007, 0.8324, 0.0581], ["Si", 0.4996, 0.3328, 0.0592], ["Si", 0.6669, 0.6668, 0.0583], ["Si", 0.833, 0.9994, 0.0584], ["Si", 0.667, 0.1655, 0.0593], ["Si", 0.8338, 0.5001, 0.0594], ["Si", 0.0, 0.8328, 0.0585], ["Si", 0.0008, 0.3328, 0.0585], ["C", 0.1667, 0.5, 0.0733], ["C", 0.3333, 0.8333, 0.0733], ["C", 0.1667, 1.0, 0.0733], ["C", 0.3333, 0.3333, 0.0733], ["C", 0.5, 0.6667, 0.0733], ["C", 0.5, 0.1667, 0.0733], ["C", 0.6667, 0.5, 0.0733], ["C", 0.8333, 0.8333, 0.0733], ["C", 0.6667, 1.0, 0.0733], ["C", 0.8333, 0.3333, 0.0733], ["C", 0.0, 0.6667, 0.0733], ["C", 0.0, 0.1667, 0.0733], ["Si", 0.1667, 0.5, 0.1175], ["Si", 0.3333, 0.8333, 0.1175], ["Si", 0.1667, 1.0, 0.1175], ["Si", 0.3333, 0.3333, 0.1175], ["Si", 0.5, 0.6667, 0.1175], ["Si", 0.5, 0.1667, 0.1175], ["Si", 0.6667, 0.5, 0.1175], ["Si", 0.8333, 0.8333, 0.1175], ["Si", 0.6667, 1.0, 0.1175], ["Si", 0.8333, 0.3333, 0.1175], ["Si", 0.0, 0.6667, 0.1175], ["Si", 0.0, 0.1667, 0.1175], ["C", 0.1667, 0.6667, 0.1323], ["C", 0.3333, 0.0, 0.1323], ["C", 0.1667, 0.1667, 0.1323], ["C", 0.3333, 0.5, 0.1323], ["C", 0.5, 0.8333, 0.1323], ["C", 0.5, 0.3333, 0.1323], ["C", 0.6667, 0.6667, 0.1323], ["C", 0.8333, 0.0, 0.1323], ["C", 0.6667, 0.1667, 0.1323], ["C", 0.8333, 0.5, 0.1323], ["C", 0.0, 0.8333, 0.1323], ["C", 0.0, 0.3333, 0.1323], ["Si", 0.1667, 0.6667, 0.1763], ["Si", 0.3333, 0.0, 0.1763], ["Si", 0.1667, 0.1667, 0.1763], ["Si", 0.3333, 0.5, 0.1763], ["Si", 0.5, 0.8333, 0.1763], ["Si", 0.5, 0.3333, 0.1763], ["Si", 0.6667, 0.6667, 0.1763], ["Si", 0.8333, 0.0, 0.1763], ["Si", 0.6667, 0.1667, 0.1763], ["Si", 0.8333, 0.5, 0.1763], ["Si", 0.0, 0.8333, 0.1763], ["Si", 0.0, 0.3333, 0.1763], ["C", 1.0, 0.5, 0.1909], ["C", 0.1667, 0.8333, 0.1909], ["C", 0.0, 0.0, 0.1909], ["C", 0.1667, 0.3333, 0.1909], ["C", 0.3333, 0.6667, 0.1909], ["C", 0.3333, 0.1667, 0.1909], ["C", 0.5, 0.5, 0.1909], ["C", 0.6667, 0.8333, 0.1909], ["C", 0.5, 1.0, 0.1909], ["C", 0.6667, 0.3333, 0.1909], ["C", 0.8333, 0.6667, 0.1909], ["C", 0.8333, 0.1667, 0.1909], ["Si", 1.0, 0.5, 0.2351], ["Si", 0.1667, 0.8333, 0.2351], ["Si", 0.0, 0.0, 0.2351], ["Si", 0.1667, 0.3333, 0.2351], ["Si", 0.3333, 0.6667, 0.2351], ["Si", 0.3333, 0.1667, 0.2351], ["Si", 0.5, 0.5, 0.2351], ["Si", 0.6667, 0.8333, 0.2351], ["Si", 0.5, 1.0, 0.2351], ["Si", 0.6667, 0.3333, 0.2351], ["Si", 0.8333, 0.6667, 0.2351], ["Si", 0.8333, 0.1667, 0.2351], ["C", 0.1667, 0.6667, 0.2498], ["C", 0.3333, 0.0, 0.2498], ["C", 0.1667, 0.1667, 0.2498], ["C", 0.3333, 0.5, 0.2498], ["C", 0.5, 0.8333, 0.2498], ["C", 0.5, 0.3333, 0.2498], ["C", 0.6667, 0.6667, 0.2498], ["C", 0.8333, 0.0, 0.2498], ["C", 0.6667, 0.1667, 0.2498], ["C", 0.8333, 0.5, 0.2498], ["C", 0.0, 0.8333, 0.2498], ["C", 0.0, 0.3333, 0.2498], ["H", 0.1667, 0.6667, 0.2748], ["H", 0.3333, 0.0, 0.2748], ["H", 0.1667, 0.1667, 0.2748], ["H", 0.3333, 0.5, 0.2748], ["H", 0.5, 0.8333, 0.2748], ["H", 0.5, 0.3333, 0.2748], ["H", 0.6667, 0.6667, 0.2748], ["H", 0.8333, 0.0, 0.2748], ["H", 0.6667, 0.1667, 0.2748], ["H", 0.8333, 0.5, 0.2748], ["H", 0.0, 0.8333, 0.2748], ["H", 0.0, 0.3333, 0.2748], ["O", 0.3182, 0.6715, 0.68], ["O", 0.8538, 0.897, 0.8445], ["O", 0.2297, 0.1179, 0.9049], ["Sn", 0.7654, 0.7191, 0.8709], ["Sn", 0.9023, 0.9418, 0.763], ["Sn", 0.3039, 0.4964, 0.7055], ["O", 0.1771, 0.8525, 0.8947], ["O", 0.1004, 0.4172, 0.797], ["O", 0.6708, 0.6135, 0.9114], ["O", 0.677, 0.5276, 0.7232], ["O", 0.6923, 0.8567, 0.7579], ["O", 0.5436, 0.8607, 0.821], ["O", 0.7097, 0.0318, 0.9071], ["O", 0.1683, 0.4624, 0.7407], ["O", 0.8638, 0.4584, 0.7476], ["O", 0.3212, 0.1499, 0.9636], ["Sn", 0.5121, 0.3503, 0.7048], ["Sn", 0.6215, 0.9522, 0.8636], ["O", 0.9864, 0.4929, 0.9636], ["O", 0.3744, 0.6659, 0.9591], ["O", 0.2594, 0.2129, 0.8041], ["Sn", 0.0992, 0.9237, 0.9294], ["O", 0.8351, 0.647, 0.9617], ["Sn", 0.6483, 0.1208, 0.7073], ["O", 0.5894, 0.7641, 0.8842], ["Lu", 0.2012, 0.4291, 0.8728], ["Sn", 0.669, 0.7144, 0.7165], ["O", 0.3583, 0.4873, 0.8323], ["Sn", 0.8995, 0.6006, 0.7111], ["O", 0.4692, 0.6191, 0.7323], ["Sn", 0.0624, 0.5457, 0.7663], ["O", 0.3446, 0.1791, 0.6766], ["O", 0.0688, 0.2199, 0.8492], ["O", 0.047, 0.1088, 0.7383], ["Sn", 0.334, 0.0575, 0.8725], ["Sn", 0.1757, 0.0887, 0.7075], ["O", 0.6714, 0.3179, 0.9656], ["O", 0.1696, 0.8489, 0.6769], ["Sn", 0.6582, 0.2809, 0.7733], ["O", 0.1092, 0.6953, 0.7309], ["O", 0.1238, 0.6873, 0.8012], ["Lu", 0.6002, 0.1393, 0.9282], ["O", 0.8098, 0.1591, 0.6797], ["O", 0.8777, 0.7899, 0.7313], ["Sn", 0.705, 0.4742, 0.9353], ["Lu", 0.2462, 0.9228, 0.7859], ["O", 0.0156, 0.0084, 0.6776], ["O", 0.6529, 0.5289, 0.846], ["Sn", 0.0903, 0.648, 0.8766], ["O", 0.6829, 0.8357, 0.9582], ["O", 0.5049, 0.9234, 0.7264], ["O", 0.4823, 0.4939, 0.677], ["O", 0.4801, 0.0089, 0.676], ["Sn", 0.9305, 0.2684, 0.8243], ["O", 0.2546, 0.9863, 0.7338], ["O", 0.9502, 0.1161, 0.7945], ["O", 0.8266, 0.673, 0.6763], ["O", 0.5194, 0.3018, 0.9167], ["O", 0.4864, 0.2425, 0.8518], ["O", 0.1283, 0.5339, 0.9087], ["O", 0.1696, 0.3376, 0.6778], ["O", 0.5095, 0.4895, 0.9615], ["Sn", 0.3389, 0.3032, 0.9344], ["Sn", 0.4589, 0.3772, 0.8233], ["O", 0.5613, 0.3924, 0.7842], ["O", 0.1594, 0.8341, 0.961], ["O", 0.8934, 0.6218, 0.8745], ["Lu", 0.3263, 0.659, 0.8136], ["O", 0.0123, 0.2196, 0.9111], ["O", 0.9841, 0.4304, 0.857], ["O", 0.4836, 0.0122, 0.8849], ["Lu", 0.7471, 0.3856, 0.8571], ["Sn", 0.5654, 0.9427, 0.7736], ["O", 0.1858, 0.3298, 0.9612], ["O", 0.9152, 0.8872, 0.9071], ["O", 0.3638, 0.4689, 0.9075], ["O", 0.2009, 0.973, 0.837], ["O", 0.0051, 0.0051, 0.9615], ["Sn", 0.3029, 0.8444, 0.709], ["O", 0.0337, 0.9154, 0.7903], ["O", 0.4997, 0.9961, 0.963], ["O", 0.2682, 0.6681, 0.8586], ["Sn", 0.5183, 0.6614, 0.9291], ["O", 0.3188, 0.306, 0.7262], ["O", 0.8054, 0.3553, 0.8079], ["Sn", 0.0583, 0.0466, 0.8278], ["O", 0.6621, 0.8257, 0.6798], ["O", 0.5566, 0.2218, 0.7304], ["Lu", 0.1716, 0.2889, 0.7687], ["O", 0.4934, 0.0783, 0.7892], ["O", 0.3548, 0.7916, 0.7733], ["Sn", 0.9755, 0.3636, 0.931], ["O", 0.7301, 0.142, 0.7535], ["O", 0.6554, 0.3256, 0.6767], ["O", 0.9786, 0.5127, 0.6796], ["O", 0.795, 0.365, 0.9105], ["Sn", 0.8624, 0.0217, 0.9304], ["O", 0.7445, 0.1515, 0.8476], ["O", 0.8352, 0.1684, 0.9609]]}, "definitions": "The barrier for holes is the channel's valence edge less the insulator's, and that for electrons is the insulator's conduction edge less the channel's. By our own rule, the glass's valence edge passes over one filled level for every 20 anions, which in oxides usually puts it 0.2 to 0.7 eV under the highest, and with nitrogen can put it further. Its conduction edge passes over up to as many empty levels that are spread over fewer than ten atoms.", "run_times": ["r²SCAN and HSE06 on the channel's crystal (8 atoms): 8 s on 16 vCPUs (Intel Xeon).", "melt, quench and vibrations of the glass with PET-MAD, 6 runs (116 atoms): 1,547 to 3,059 s each on 4 vCPUs (AMD EPYC).", "r²SCAN relaxation of the glass in the DFT code, 6 runs (116 atoms): 256 to 1,118 s each on 16 vCPUs (AMD EPYC, Intel Xeon).", "levels of the glass in the DFT code, once with HSE06 and twice with dielectric-dependent PBE0, 6 runs (116 atoms): 497 to 1,240 s each on 16 vCPUs (AMD EPYC, Intel Xeon).", "melt and quench of the insulator on the channel with PET-MAD, 10 runs (267 atoms): 672 to 1,689 s each on 16 vCPUs (AMD EPYC, Intel Xeon).", "r²SCAN relaxation of the stack in the DFT code, 10 runs (363 atoms): 259 to 654 s each on 16 vCPUs (AMD EPYC, Intel Xeon)."]}